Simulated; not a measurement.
{"formula": "YCo2CmO6", "space_group": "Pmc2_1", "property": "Bader charges", "method": {"name": "r²SCAN+U (U = 2.3 eV on Co), with Bader's analysis of the density", "program": "our DFT code", "known_error": "In our tests on over 100 crystals, our DFT code's and VASP's mean charges of an element differed by 0.01 e in the median, and by about 0.3 e at most, in perchlorates, where our DFT code's match a calculation with all the electrons."}, "notes": ["A Bader charge is not an oxidation state: in a salt it's usually smaller, and in an alloy it also counts how the atoms share the space.", "Our own script averages the atoms' charges, and gives any maximum of the density on a bond between two like atoms of a non-metal or metalloid to those atoms.", "The values leave out spin–orbit coupling.", "The remaining notes are on the crystal's structure and ground state.", "Nearly all the compounds of Cm from which the hull is built are copies of like elements' compounds, so a missing competing phase is likelier than usual.", "In our tests on oxides, the gap in r²SCAN with a U missed measured ones by 0.5 eV on average, and was about as often too wide as too narrow.", "With spin–orbit coupling a gap in r²SCAN+U is usually too narrow, so it needn't be nearer the real one than the gap without.", "r²SCAN+U can choose the wrong magnetic order, or give one to a crystal that really has none."], "caution": "The crystal's structure or ground state is in some doubt; see the notes after the results.", "structure": {"cell": {"a": 7.485, "b": 5.241, "c": 5.417}, "sites": [["Y", "2a", 0, 0.2348, 0], ["Co", "4c", 0.2455, 0.2512, 0.4381], ["Cm", "2b", 0.5, 0.2629, 0.8829], ["O", "2a", 0, 0.3449, 0.4108], ["O", "2b", 0.5, 0.1706, 0.4531], ["O", "4c", 0.1973, 0.0474, 0.7319], ["O", "4c", 0.2886, 0.4506, 0.1425]], "relaxed_in": "r²SCAN+U (U = 2.3 eV on Co)", "starting_structure": "a guess, made by putting other elements into another crystal's structure, with its cell estimated from like compounds, by learned potentials and a fit to DFT's volumes"}, "values": {"mean_charges_e": {"Y": 2.25, "Co": 1.53, "Cm": 2.13, "O": -1.24}, "mean_basin_volumes_Å3": {"Y": 11.7, "Co": 7.2, "Cm": 15.5, "O": 10.8}}, "ground_state": {"method": "r²SCAN+U", "program": "our DFT code", "energy_above_hull_meV_per_atom": 28, "magnetic_order": "antiferromagnetic"}, "notes_on_the_results": {"notes": ["The remaining notes are on the crystal's structure and ground state.", "One compound that might be among its lowest competing phases, Co₃Cm₄O₁₀ (structure by analogy, space group P2_1/c, with 68 atoms in its primitive cell), went uncalculated, so the energy above the hull may be too low."]}, "run_times": {"this_property": ["Our DFT code, r²SCAN+U single point with Bader charges (20 atoms, 200 k-points, spin-polarised): 3.3 min on 16 vCPUs (Intel Xeon)."]}}